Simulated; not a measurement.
{"material": "amorphous Y₀.₈B₀.₂O₁.₅ on 4H-SiC", "family": "amorphous insulators on GaN and silicon carbide", "design": {"channel": "4H-SiC", "host": "Y", "guest": "B", "share": 0.2, "nitrogen": 0}, "what": "one periodic stack of amorphous Y₀.₈B₀.₂O₁.₅ and 4H-SiC(0001), with two interfaces", "formula": "Y32B8C120H24O72Si120", "method": "Quenched from the melt with the learned potential PET-MAD, and partly relaxed in r²SCAN with the channel's inner planes held. The barriers use this stack's line-up, HSE06 edges for the channel, and dielectric-dependent PBE0 edges for the vibrating glass. The channel is two mirrored halves, whose backs are capped with hydrogen and face each other across a gap.", "check_against_measurements": {"summary": "Barriers for holes were compared with 18 photoemission values from three groups, mostly of simple oxides on GaN. A change of insulator within one group's values was 0.63 eV off, against 1.03 eV for predicting no change, but among the metal oxides alone it was hardly better than predicting no change. Barriers for electrons failed the same check (1.6 eV off, no better than no change), and oxynitrides, the interface's own dipole and the other properties are unchecked.", "properties": {"barrier for holes": {"bar": "missed, with an error in a change of 0.63 eV, where 0.5 was allowed and predicting no change gives 1.03", "least_change_taken_as_resolved": "0.65 eV"}}, "failed": {"barrier for electrons": "an error in a change of 1.63 eV, against a bar of 0.50 and 1.60 for predicting no change"}}, "known_limit": "Against 12 measured cases on GaN and SiC, ten of this method's conduction edges were within about 0.8 eV, as often high as low. MgO's was about 3 eV too low, and that of an oxide of Al and Ti 1.5 eV too high. So a change in the barrier for electrons between insulators was no better than predicting none.", "caveats": ["By our own rule, a cell is partly crystallised if its cations' strongest Bragg peak is over half a perfect crystal's. Glassy ones have 0.15 to 0.4 of it, and some lie between.", "The hybrid's gaps of these glasses can miss those of real films by about 2 eV either way. Silica's is 9.9 eV against a measured 8.9 (Afanas'ev and Stesmans, 2000), and MgO's barriers on GaN are 2.3 eV for holes and 0.1 for electrons, against a measured 1.2 and 2.8 (Supardan and colleagues, 2019)."], "quench_ps": 13.8, "partly_crystallised": false, "strongest_bragg_peak_of_the_cations": 0.228, "barriers_ev": {"electrons": 0.096, "holes": 2.864}, "r2scan_gap_at_one_k_point_ev": 2.462, "largest_force_left_ev_angstrom": 0.159, "structure_from_learned_potential": {"lattice_angstrom": [[9.228, 5.328, 0.0], [-9.228, 5.328, 0.0], [0.0, 0.0, 46.33]], "sites_fractional": [["Si", 0.0004, 0.5059, 0.5925], ["Si", 0.1705, 0.8407, 0.5916], ["Si", 0.0087, 0.0044, 0.5925], ["Si", 0.1677, 0.3366, 0.5947], ["Si", 0.3337, 0.6691, 0.5939], ["Si", 0.34, 0.1721, 0.5875], ["Si", 0.5057, 0.5034, 0.5927], ["Si", 0.6636, 0.8326, 0.5916], ["Si", 0.5015, 0.008, 0.592], ["Si", 0.6658, 0.3324, 0.5882], ["Si", 0.8364, 0.6754, 0.5924], ["Si", 0.8339, 0.1659, 0.5927], ["C", 0.1684, 0.6701, 0.5789], ["C", 0.3364, 0.0031, 0.5764], ["C", 0.1703, 0.1722, 0.5785], ["C", 0.3356, 0.5026, 0.58], ["C", 0.4987, 0.8376, 0.5793], ["C", 0.5038, 0.3397, 0.5758], ["C", 0.668, 0.6698, 0.5778], ["C", 0.8363, 0.0002, 0.5793], ["C", 0.6698, 0.1671, 0.5772], ["C", 0.8335, 0.5041, 0.5786], ["C", 0.0032, 0.8377, 0.5779], ["C", 0.0006, 0.3361, 0.5795], ["Si", 0.1671, 0.667, 0.5378], ["Si", 0.3338, 0.9997, 0.5365], ["Si", 0.1666, 0.1678, 0.5374], ["Si", 0.3334, 0.5003, 0.5383], ["Si", 0.4992, 0.834, 0.5378], ["Si", 0.5007, 0.3352, 0.5361], ["Si", 0.6668, 0.6671, 0.5374], ["Si", 0.834, 0.9998, 0.5379], ["Si", 0.6673, 0.1661, 0.5368], ["Si", 0.8337, 0.5011, 0.5374], ["Si", 0.0002, 0.8341, 0.5374], ["Si", 0.0002, 0.334, 0.5381], ["C", 0.1667, 0.5, 0.5237], ["C", 0.3333, 0.8333, 0.5237], ["C", 0.1667, 1.0, 0.5237], ["C", 0.3333, 0.3333, 0.5237], ["C", 0.5, 0.6667, 0.5237], ["C", 0.5, 0.1667, 0.5237], ["C", 0.6667, 0.5, 0.5237], ["C", 0.8333, 0.8333, 0.5237], ["C", 0.6667, 1.0, 0.5237], ["C", 0.8333, 0.3333, 0.5237], ["C", 0.0, 0.6667, 0.5237], ["C", 0.0, 0.1667, 0.5237], ["Si", 0.1667, 0.5, 0.4828], ["Si", 0.3333, 0.8333, 0.4828], ["Si", 0.1667, 1.0, 0.4828], ["Si", 0.3333, 0.3333, 0.4828], ["Si", 0.5, 0.6667, 0.4828], ["Si", 0.5, 0.1667, 0.4828], ["Si", 0.6667, 0.5, 0.4828], ["Si", 0.8333, 0.8333, 0.4828], ["Si", 0.6667, 1.0, 0.4828], ["Si", 0.8333, 0.3333, 0.4828], ["Si", 0.0, 0.6667, 0.4828], ["Si", 0.0, 0.1667, 0.4828], ["C", 0.1667, 0.6667, 0.4692], ["C", 0.3333, 0.0, 0.4692], ["C", 0.1667, 0.1667, 0.4692], ["C", 0.3333, 0.5, 0.4692], ["C", 0.5, 0.8333, 0.4692], ["C", 0.5, 0.3333, 0.4692], ["C", 0.6667, 0.6667, 0.4692], ["C", 0.8333, 0.0, 0.4692], ["C", 0.6667, 0.1667, 0.4692], ["C", 0.8333, 0.5, 0.4692], ["C", 0.0, 0.8333, 0.4692], ["C", 0.0, 0.3333, 0.4692], ["Si", 0.1667, 0.6667, 0.4285], ["Si", 0.3333, 0.0, 0.4285], ["Si", 0.1667, 0.1667, 0.4285], ["Si", 0.3333, 0.5, 0.4285], ["Si", 0.5, 0.8333, 0.4285], ["Si", 0.5, 0.3333, 0.4285], ["Si", 0.6667, 0.6667, 0.4285], ["Si", 0.8333, 0.0, 0.4285], ["Si", 0.6667, 0.1667, 0.4285], ["Si", 0.8333, 0.5, 0.4285], ["Si", 0.0, 0.8333, 0.4285], ["Si", 0.0, 0.3333, 0.4285], ["C", 1.0, 0.5, 0.415], ["C", 0.1667, 0.8333, 0.415], ["C", 0.0, 0.0, 0.415], ["C", 0.1667, 0.3333, 0.415], ["C", 0.3333, 0.6667, 0.415], ["C", 0.3333, 0.1667, 0.415], ["C", 0.5, 0.5, 0.415], ["C", 0.6667, 0.8333, 0.415], ["C", 0.5, 1.0, 0.415], ["C", 0.6667, 0.3333, 0.415], ["C", 0.8333, 0.6667, 0.415], ["C", 0.8333, 0.1667, 0.415], ["Si", 1.0, 0.5, 0.3741], ["Si", 0.1667, 0.8333, 0.3741], ["Si", 0.0, 0.0, 0.3741], ["Si", 0.1667, 0.3333, 0.3741], ["Si", 0.3333, 0.6667, 0.3741], ["Si", 0.3333, 0.1667, 0.3741], ["Si", 0.5, 0.5, 0.3741], ["Si", 0.6667, 0.8333, 0.3741], ["Si", 0.5, 1.0, 0.3741], ["Si", 0.6667, 0.3333, 0.3741], ["Si", 0.8333, 0.6667, 0.3741], ["Si", 0.8333, 0.1667, 0.3741], ["C", 0.1667, 0.6667, 0.3605], ["C", 0.3333, 0.0, 0.3605], ["C", 0.1667, 0.1667, 0.3605], ["C", 0.3333, 0.5, 0.3605], ["C", 0.5, 0.8333, 0.3605], ["C", 0.5, 0.3333, 0.3605], ["C", 0.6667, 0.6667, 0.3605], ["C", 0.8333, 0.0, 0.3605], ["C", 0.6667, 0.1667, 0.3605], ["C", 0.8333, 0.5, 0.3605], ["C", 0.0, 0.8333, 0.3605], ["C", 0.0, 0.3333, 0.3605], ["H", 0.1667, 0.6667, 0.3374], ["H", 0.3333, 0.0, 0.3374], ["H", 0.1667, 0.1667, 0.3374], ["H", 0.3333, 0.5, 0.3374], ["H", 0.5, 0.8333, 0.3374], ["H", 0.5, 0.3333, 0.3374], ["H", 0.6667, 0.6667, 0.3374], ["H", 0.8333, 0.0, 0.3374], ["H", 0.6667, 0.1667, 0.3374], ["H", 0.8333, 0.5, 0.3374], ["H", 0.0, 0.8333, 0.3374], ["H", 0.0, 0.3333, 0.3374], ["Si", 0.0066, 0.5064, 0.999], ["Si", 0.1712, 0.8324, 0.999], ["Si", 0.0042, 0.9989, 0.0015], ["Si", 0.1631, 0.3319, 0.9998], ["Si", 0.3383, 0.6661, 0.001], ["Si", 0.3322, 0.1663, 1.0], ["Si", 0.4953, 0.4965, 0.9985], ["Si", 0.6714, 0.8402, 0.9998], ["Si", 0.503, 0.9979, 0.0005], ["Si", 0.6647, 0.3313, 0.9991], ["Si", 0.8318, 0.6663, 0.9982], ["Si", 0.8345, 0.1751, 0.0011], ["C", 0.1709, 0.6685, 0.0137], ["C", 0.3348, 0.0005, 0.0131], ["C", 0.1679, 0.1674, 0.014], ["C", 0.3321, 0.4964, 0.0137], ["C", 0.5037, 0.8337, 0.0143], ["C", 0.4999, 0.3333, 0.0129], ["C", 0.6654, 0.6668, 0.012], ["C", 0.838, 0.006, 0.0134], ["C", 0.6662, 0.1678, 0.0142], ["C", 0.8337, 0.5002, 0.0118], ["C", 0.0007, 0.8296, 0.0132], ["C", 0.0014, 0.3384, 0.0138], ["Si", 0.1671, 0.6669, 0.0542], ["Si", 0.3333, 0.9999, 0.054], ["Si", 0.1672, 0.1671, 0.0545], ["Si", 0.3332, 0.4991, 0.0542], ["Si", 0.5008, 0.8334, 0.0545], ["Si", 0.5, 0.3334, 0.054], ["Si", 0.6662, 0.6664, 0.0536], ["Si", 0.8339, 0.0011, 0.0543], ["Si", 0.6665, 0.1671, 0.0545], ["Si", 0.8334, 0.5002, 0.0535], ["Si", 0.9999, 0.832, 0.0541], ["Si", 0.0005, 0.3347, 0.0544], ["C", 0.1667, 0.5, 0.0678], ["C", 0.3333, 0.8333, 0.0678], ["C", 0.1667, 1.0, 0.0678], ["C", 0.3333, 0.3333, 0.0678], ["C", 0.5, 0.6667, 0.0678], ["C", 0.5, 0.1667, 0.0678], ["C", 0.6667, 0.5, 0.0678], ["C", 0.8333, 0.8333, 0.0678], ["C", 0.6667, 1.0, 0.0678], ["C", 0.8333, 0.3333, 0.0678], ["C", 0.0, 0.6667, 0.0678], ["C", 0.0, 0.1667, 0.0678], ["Si", 0.1667, 0.5, 0.1087], ["Si", 0.3333, 0.8333, 0.1087], ["Si", 0.1667, 1.0, 0.1087], ["Si", 0.3333, 0.3333, 0.1087], ["Si", 0.5, 0.6667, 0.1087], ["Si", 0.5, 0.1667, 0.1087], ["Si", 0.6667, 0.5, 0.1087], ["Si", 0.8333, 0.8333, 0.1087], ["Si", 0.6667, 1.0, 0.1087], ["Si", 0.8333, 0.3333, 0.1087], ["Si", 0.0, 0.6667, 0.1087], ["Si", 0.0, 0.1667, 0.1087], ["C", 0.1667, 0.6667, 0.1223], ["C", 0.3333, 0.0, 0.1223], ["C", 0.1667, 0.1667, 0.1223], ["C", 0.3333, 0.5, 0.1223], ["C", 0.5, 0.8333, 0.1223], ["C", 0.5, 0.3333, 0.1223], ["C", 0.6667, 0.6667, 0.1223], ["C", 0.8333, 0.0, 0.1223], ["C", 0.6667, 0.1667, 0.1223], ["C", 0.8333, 0.5, 0.1223], ["C", 0.0, 0.8333, 0.1223], ["C", 0.0, 0.3333, 0.1223], ["Si", 0.1667, 0.6667, 0.163], ["Si", 0.3333, 0.0, 0.163], ["Si", 0.1667, 0.1667, 0.163], ["Si", 0.3333, 0.5, 0.163], ["Si", 0.5, 0.8333, 0.163], ["Si", 0.5, 0.3333, 0.163], ["Si", 0.6667, 0.6667, 0.163], ["Si", 0.8333, 0.0, 0.163], ["Si", 0.6667, 0.1667, 0.163], ["Si", 0.8333, 0.5, 0.163], ["Si", 0.0, 0.8333, 0.163], ["Si", 0.0, 0.3333, 0.163], ["C", 1.0, 0.5, 0.1765], ["C", 0.1667, 0.8333, 0.1765], ["C", 0.0, 0.0, 0.1765], ["C", 0.1667, 0.3333, 0.1765], ["C", 0.3333, 0.6667, 0.1765], ["C", 0.3333, 0.1667, 0.1765], ["C", 0.5, 0.5, 0.1765], ["C", 0.6667, 0.8333, 0.1765], ["C", 0.5, 1.0, 0.1765], ["C", 0.6667, 0.3333, 0.1765], ["C", 0.8333, 0.6667, 0.1765], ["C", 0.8333, 0.1667, 0.1765], ["Si", 1.0, 0.5, 0.2174], ["Si", 0.1667, 0.8333, 0.2174], ["Si", 0.0, 0.0, 0.2174], ["Si", 0.1667, 0.3333, 0.2174], ["Si", 0.3333, 0.6667, 0.2174], ["Si", 0.3333, 0.1667, 0.2174], ["Si", 0.5, 0.5, 0.2174], ["Si", 0.6667, 0.8333, 0.2174], ["Si", 0.5, 1.0, 0.2174], ["Si", 0.6667, 0.3333, 0.2174], ["Si", 0.8333, 0.6667, 0.2174], ["Si", 0.8333, 0.1667, 0.2174], ["C", 0.1667, 0.6667, 0.231], ["C", 0.3333, 0.0, 0.231], ["C", 0.1667, 0.1667, 0.231], ["C", 0.3333, 0.5, 0.231], ["C", 0.5, 0.8333, 0.231], ["C", 0.5, 0.3333, 0.231], ["C", 0.6667, 0.6667, 0.231], ["C", 0.8333, 0.0, 0.231], ["C", 0.6667, 0.1667, 0.231], ["C", 0.8333, 0.5, 0.231], ["C", 0.0, 0.8333, 0.231], ["C", 0.0, 0.3333, 0.231], ["H", 0.1667, 0.6667, 0.2541], ["H", 0.3333, 0.0, 0.2541], ["H", 0.1667, 0.1667, 0.2541], ["H", 0.3333, 0.5, 0.2541], ["H", 0.5, 0.8333, 0.2541], ["H", 0.5, 0.3333, 0.2541], ["H", 0.6667, 0.6667, 0.2541], ["H", 0.8333, 0.0, 0.2541], ["H", 0.6667, 0.1667, 0.2541], ["H", 0.8333, 0.5, 0.2541], ["H", 0.0, 0.8333, 0.2541], ["H", 0.0, 0.3333, 0.2541], ["Y", 0.007, 0.8325, 0.936], ["Y", 0.0778, 0.9782, 0.796], ["O", 0.637, 0.307, 0.6236], ["O", 0.977, 0.0218, 0.7015], ["Y", 0.2796, 0.3057, 0.9323], ["O", 0.5235, 0.506, 0.6278], ["O", 0.5754, 0.0883, 0.854], ["O", 0.0807, 0.1999, 0.7867], ["Y", 0.8485, 0.3613, 0.9354], ["Y", 0.6063, 0.1009, 0.6842], ["Y", 0.8025, 0.2675, 0.8571], ["O", 0.9037, 0.8273, 0.7565], ["Y", 0.4178, 0.6252, 0.7559], ["B", 0.5711, 0.3713, 0.8995], ["Y", 0.4979, 0.3256, 0.715], ["O", 0.0113, 0.992, 0.9664], ["O", 0.4125, 0.644, 0.7086], ["O", 0.3927, 0.4145, 0.7455], ["Y", 0.2268, 0.0883, 0.6593], ["O", 0.5781, 0.5037, 0.8998], ["O", 0.6517, 0.0717, 0.7804], ["O", 0.6908, 0.8603, 0.9646], ["O", 0.793, 0.1198, 0.901], ["O", 0.7251, 0.4909, 0.7438], ["Y", 0.1993, 0.7288, 0.6592], ["O", 0.4315, 0.2468, 0.9002], ["O", 0.2487, 0.4566, 0.9004], ["O", 0.8387, 0.3752, 0.815], ["O", 0.2786, 0.607, 0.8407], ["O", 0.5104, 0.9964, 0.9657], ["O", 0.6579, 0.3187, 0.9633], ["O", 0.1233, 0.7692, 0.9043], ["Y", 0.5774, 0.9355, 0.8884], ["O", 0.156, 0.3308, 0.6299], ["O", 0.0344, 0.7463, 0.8061], ["O", 0.438, 0.8491, 0.6841], ["O", 0.8287, 0.1532, 0.6282], ["O", 0.484, 0.4865, 0.9629], ["O", 0.1482, 0.3181, 0.9648], ["Y", 0.8633, 0.5421, 0.7848], ["O", 0.1331, 0.0944, 0.8407], ["Y", 0.6519, 0.938, 0.8166], ["B", 0.9177, 0.1087, 0.7079], ["Y", 0.3771, 0.1561, 0.849], ["O", 0.7793, 0.3487, 0.6802], ["O", 0.0929, 0.5277, 0.6862], ["O", 0.84, 0.1265, 0.6859], ["Y", 0.7205, 0.4929, 0.653], ["O", 0.5043, 0.0466, 0.6275], ["O", 0.3352, 0.6719, 0.6296], ["Y", 0.2386, 0.6627, 0.9307], ["Y", 0.4757, 0.1295, 0.9388], ["O", 0.0537, 0.3129, 0.8669], ["O", 0.5382, 0.1445, 0.725], ["Y", 0.8825, 0.0534, 0.94], ["O", 0.4771, 0.7184, 0.9094], ["O", 0.323, 0.0154, 0.8087], ["O", 0.208, 0.9105, 0.6835], ["Y", 0.8843, 0.2357, 0.7798], ["Y", 0.9124, 0.4845, 0.7154], ["B", 0.5005, 0.1805, 0.6348], ["Y", 0.2291, 0.8023, 0.8276], ["O", 0.3905, 0.3732, 0.8442], ["O", 0.2677, 0.197, 0.7017], ["O", 0.8347, 0.86, 0.9111], ["O", 0.017, 0.5171, 0.9633], ["O", 0.215, 0.0423, 0.7559], ["O", 0.8378, 0.6835, 0.6273], ["Y", 0.4543, 0.5792, 0.8703], ["O", 0.8206, 0.8888, 0.7985], ["O", 0.2544, 0.9297, 0.8664], ["O", 0.1738, 0.8267, 0.9636], ["O", 0.9478, 0.1855, 0.7331], ["O", 0.3929, 0.8177, 0.7366], ["O", 0.3717, 0.1799, 0.6223], ["Y", 0.1819, 0.3207, 0.8269], ["O", 0.0288, 0.4568, 0.9033], ["O", 0.0868, 0.127, 0.9117], ["O", 0.0274, 0.0135, 0.6282], ["B", 0.7907, 0.8231, 0.7722], ["O", 0.5954, 0.8025, 0.8549], ["Y", 0.9864, 0.347, 0.6558], ["O", 0.3975, 0.7675, 0.8008], ["B", 0.3264, 0.6275, 0.8126], ["O", 0.6526, 0.75, 0.7609], ["O", 0.9257, 0.6885, 0.7029], ["O", 0.2916, 0.512, 0.7954], ["B", 0.2496, 0.8768, 0.8933], ["O", 0.6492, 0.8236, 0.6269], ["Y", 0.5012, 0.6525, 0.6605], ["Y", 0.8335, 0.9583, 0.6535], ["O", 0.6964, 0.801, 0.6838], ["O", 0.331, 0.1692, 0.9639], ["Y", 0.7305, 0.6829, 0.7185], ["O", 0.4854, 0.1952, 0.6652], ["O", 0.8501, 0.1158, 0.8347], ["O", 0.5909, 0.5126, 0.6869], ["O", 0.6871, 0.3472, 0.9005], ["B", 0.1095, 0.4066, 0.8901], ["Y", 0.0868, 0.9063, 0.7188], ["Y", 0.6296, 0.6771, 0.9358], ["O", 0.3488, 0.6634, 0.9665], ["B", 0.4141, 0.7743, 0.7093], ["O", 0.3756, 0.9233, 0.9093], ["Y", 0.4403, 0.0145, 0.7626], ["Y", 0.9591, 0.0559, 0.873], ["O", 0.9654, 0.4508, 0.7603], ["Y", 0.1816, 0.2312, 0.742], ["O", 0.8345, 0.194, 0.9656], ["O", 0.1813, 0.8604, 0.6261], ["O", 0.9965, 0.5157, 0.628], ["O", 0.8267, 0.6702, 0.9621]]}, "structure_after_r2scan": {"lattice_angstrom": [[9.228, 5.328, 0.0], [-9.228, 5.328, 0.0], [0.0, 0.0, 46.33]], "sites_fractional": [["Si", 0.9981, 0.5017, 0.5928], ["Si", 0.1694, 0.8363, 0.5913], ["Si", 0.008, 0.0021, 0.5917], ["Si", 0.1664, 0.3349, 0.5942], ["Si", 0.3326, 0.6655, 0.5934], ["Si", 0.3381, 0.1706, 0.5876], ["Si", 0.5047, 0.5006, 0.5919], ["Si", 0.6597, 0.8292, 0.591], ["Si", 0.5001, 0.0063, 0.5917], ["Si", 0.6636, 0.331, 0.5895], ["Si", 0.8353, 0.6736, 0.5921], ["Si", 0.831, 0.1612, 0.5926], ["C", 0.1664, 0.6662, 0.579], ["C", 0.3343, 0.001, 0.5767], ["C", 0.1691, 0.1707, 0.5783], ["C", 0.3348, 0.5002, 0.5796], ["C", 0.4965, 0.8359, 0.579], ["C", 0.5026, 0.3367, 0.5759], ["C", 0.6671, 0.6681, 0.5775], ["C", 0.8344, 0.9967, 0.5792], ["C", 0.6686, 0.1666, 0.5776], ["C", 0.8319, 0.5017, 0.5792], ["C", 0.003, 0.8353, 0.5777], ["C", 0.9981, 0.3331, 0.5796], ["Si", 0.1666, 0.6662, 0.5378], ["Si", 0.3335, 0.9994, 0.5366], ["Si", 0.1667, 0.1677, 0.5372], ["Si", 0.3333, 0.4998, 0.5381], ["Si", 0.4987, 0.8338, 0.5376], ["Si", 0.5007, 0.3346, 0.5362], ["Si", 0.6667, 0.6668, 0.5372], ["Si", 0.8337, 0.999, 0.5377], ["Si", 0.6672, 0.1664, 0.537], ["Si", 0.833, 0.5003, 0.5376], ["Si", 0.0003, 0.8336, 0.5372], ["Si", 0.9996, 0.3334, 0.5381], ["C", 0.1667, 0.5, 0.5237], ["C", 0.3333, 0.8333, 0.5237], ["C", 0.1667, 1.0, 0.5237], ["C", 0.3333, 0.3333, 0.5237], ["C", 0.5, 0.6667, 0.5237], ["C", 0.5, 0.1667, 0.5237], ["C", 0.6667, 0.5, 0.5237], ["C", 0.8333, 0.8333, 0.5237], ["C", 0.6667, 1.0, 0.5237], ["C", 0.8333, 0.3333, 0.5237], ["C", 0.0, 0.6667, 0.5237], ["C", 0.0, 0.1667, 0.5237], ["Si", 0.1667, 0.5, 0.4828], ["Si", 0.3333, 0.8333, 0.4828], ["Si", 0.1667, 1.0, 0.4828], ["Si", 0.3333, 0.3333, 0.4828], ["Si", 0.5, 0.6667, 0.4828], ["Si", 0.5, 0.1667, 0.4828], ["Si", 0.6667, 0.5, 0.4828], ["Si", 0.8333, 0.8333, 0.4828], ["Si", 0.6667, 1.0, 0.4828], ["Si", 0.8333, 0.3333, 0.4828], ["Si", 0.0, 0.6667, 0.4828], ["Si", 0.0, 0.1667, 0.4828], ["C", 0.1667, 0.6667, 0.4692], ["C", 0.3333, 0.0, 0.4692], ["C", 0.1667, 0.1667, 0.4692], ["C", 0.3333, 0.5, 0.4692], ["C", 0.5, 0.8333, 0.4692], ["C", 0.5, 0.3333, 0.4692], ["C", 0.6667, 0.6667, 0.4692], ["C", 0.8333, 0.0, 0.4692], ["C", 0.6667, 0.1667, 0.4692], ["C", 0.8333, 0.5, 0.4692], ["C", 0.0, 0.8333, 0.4692], ["C", 0.0, 0.3333, 0.4692], ["Si", 0.1667, 0.6667, 0.4285], ["Si", 0.3333, 0.0, 0.4285], ["Si", 0.1667, 0.1667, 0.4285], ["Si", 0.3333, 0.5, 0.4285], ["Si", 0.5, 0.8333, 0.4285], ["Si", 0.5, 0.3333, 0.4285], ["Si", 0.6667, 0.6667, 0.4285], ["Si", 0.8333, 0.0, 0.4285], ["Si", 0.6667, 0.1667, 0.4285], ["Si", 0.8333, 0.5, 0.4285], ["Si", 0.0, 0.8333, 0.4285], ["Si", 0.0, 0.3333, 0.4285], ["C", 1.0, 0.5, 0.415], ["C", 0.1667, 0.8333, 0.415], ["C", 0.0, 0.0, 0.415], ["C", 0.1667, 0.3333, 0.415], ["C", 0.3333, 0.6667, 0.415], ["C", 0.3333, 0.1667, 0.415], ["C", 0.5, 0.5, 0.415], ["C", 0.6667, 0.8333, 0.415], ["C", 0.5, 1.0, 0.415], ["C", 0.6667, 0.3333, 0.415], ["C", 0.8333, 0.6667, 0.415], ["C", 0.8333, 0.1667, 0.415], ["Si", 1.0, 0.5, 0.3741], ["Si", 0.1667, 0.8333, 0.3741], ["Si", 0.0, 0.0, 0.3741], ["Si", 0.1667, 0.3333, 0.3741], ["Si", 0.3333, 0.6667, 0.3741], ["Si", 0.3333, 0.1667, 0.3741], ["Si", 0.5, 0.5, 0.3741], ["Si", 0.6667, 0.8333, 0.3741], ["Si", 0.5, 1.0, 0.3741], ["Si", 0.6667, 0.3333, 0.3741], ["Si", 0.8333, 0.6667, 0.3741], ["Si", 0.8333, 0.1667, 0.3741], ["C", 0.1667, 0.6667, 0.3605], ["C", 0.3333, 0.0, 0.3605], ["C", 0.1667, 0.1667, 0.3605], ["C", 0.3333, 0.5, 0.3605], ["C", 0.5, 0.8333, 0.3605], ["C", 0.5, 0.3333, 0.3605], ["C", 0.6667, 0.6667, 0.3605], ["C", 0.8333, 0.0, 0.3605], ["C", 0.6667, 0.1667, 0.3605], ["C", 0.8333, 0.5, 0.3605], ["C", 0.0, 0.8333, 0.3605], ["C", 0.0, 0.3333, 0.3605], ["H", 0.1667, 0.6667, 0.3374], ["H", 0.3333, 0.0, 0.3374], ["H", 0.1667, 0.1667, 0.3374], ["H", 0.3333, 0.5, 0.3374], ["H", 0.5, 0.8333, 0.3374], ["H", 0.5, 0.3333, 0.3374], ["H", 0.6667, 0.6667, 0.3374], ["H", 0.8333, 0.0, 0.3374], ["H", 0.6667, 0.1667, 0.3374], ["H", 0.8333, 0.5, 0.3374], ["H", 0.0, 0.8333, 0.3374], ["H", 0.0, 0.3333, 0.3374], ["Si", 0.0063, 0.5046, 0.9995], ["Si", 0.169, 0.8312, 0.9991], ["Si", 0.9998, 0.9987, 0.0008], ["Si", 0.1631, 0.3321, 0.0], ["Si", 0.339, 0.6653, 0.0017], ["Si", 0.3295, 0.1642, 0.9998], ["Si", 0.4927, 0.4931, 0.9988], ["Si", 0.6673, 0.8355, 0.9998], ["Si", 0.5011, 0.9958, 0.0004], ["Si", 0.6601, 0.3273, 0.0003], ["Si", 0.8288, 0.6627, 0.998], ["Si", 0.8325, 0.1739, 0.0001], ["C", 0.1703, 0.6676, 0.0136], ["C", 0.3331, 0.999, 0.0129], ["C", 0.1652, 0.1655, 0.0136], ["C", 0.3311, 0.4955, 0.0142], ["C", 0.5026, 0.833, 0.0146], ["C", 0.4966, 0.3306, 0.0134], ["C", 0.6636, 0.6642, 0.0119], ["C", 0.834, 0.0039, 0.0128], ["C", 0.6648, 0.1652, 0.0142], ["C", 0.8325, 0.4978, 0.0117], ["C", 0.9984, 0.8292, 0.0125], ["C", 0.9997, 0.3361, 0.0136], ["Si", 0.1671, 0.6668, 0.0543], ["Si", 0.3331, 0.9997, 0.054], ["Si", 0.1667, 0.1666, 0.0543], ["Si", 0.3329, 0.4987, 0.0544], ["Si", 0.5008, 0.8334, 0.0547], ["Si", 0.4991, 0.3327, 0.0542], ["Si", 0.6658, 0.6659, 0.0536], ["Si", 0.8332, 0.001, 0.0541], ["Si", 0.6664, 0.1663, 0.0545], ["Si", 0.8332, 0.4997, 0.0536], ["Si", 0.9996, 0.8321, 0.0538], ["Si", 1.0, 0.334, 0.0543], ["C", 0.1667, 0.5, 0.0678], ["C", 0.3333, 0.8333, 0.0678], ["C", 0.1667, 1.0, 0.0678], ["C", 0.3333, 0.3333, 0.0678], ["C", 0.5, 0.6667, 0.0678], ["C", 0.5, 0.1667, 0.0678], ["C", 0.6667, 0.5, 0.0678], ["C", 0.8333, 0.8333, 0.0678], ["C", 0.6667, 1.0, 0.0678], ["C", 0.8333, 0.3333, 0.0678], ["C", 0.0, 0.6667, 0.0678], ["C", 0.0, 0.1667, 0.0678], ["Si", 0.1667, 0.5, 0.1087], ["Si", 0.3333, 0.8333, 0.1087], ["Si", 0.1667, 1.0, 0.1087], ["Si", 0.3333, 0.3333, 0.1087], ["Si", 0.5, 0.6667, 0.1087], ["Si", 0.5, 0.1667, 0.1087], ["Si", 0.6667, 0.5, 0.1087], ["Si", 0.8333, 0.8333, 0.1087], ["Si", 0.6667, 1.0, 0.1087], ["Si", 0.8333, 0.3333, 0.1087], ["Si", 0.0, 0.6667, 0.1087], ["Si", 0.0, 0.1667, 0.1087], ["C", 0.1667, 0.6667, 0.1223], ["C", 0.3333, 0.0, 0.1223], ["C", 0.1667, 0.1667, 0.1223], ["C", 0.3333, 0.5, 0.1223], ["C", 0.5, 0.8333, 0.1223], ["C", 0.5, 0.3333, 0.1223], ["C", 0.6667, 0.6667, 0.1223], ["C", 0.8333, 0.0, 0.1223], ["C", 0.6667, 0.1667, 0.1223], ["C", 0.8333, 0.5, 0.1223], ["C", 0.0, 0.8333, 0.1223], ["C", 0.0, 0.3333, 0.1223], ["Si", 0.1667, 0.6667, 0.163], ["Si", 0.3333, 0.0, 0.163], ["Si", 0.1667, 0.1667, 0.163], ["Si", 0.3333, 0.5, 0.163], ["Si", 0.5, 0.8333, 0.163], ["Si", 0.5, 0.3333, 0.163], ["Si", 0.6667, 0.6667, 0.163], ["Si", 0.8333, 0.0, 0.163], ["Si", 0.6667, 0.1667, 0.163], ["Si", 0.8333, 0.5, 0.163], ["Si", 0.0, 0.8333, 0.163], ["Si", 0.0, 0.3333, 0.163], ["C", 1.0, 0.5, 0.1765], ["C", 0.1667, 0.8333, 0.1765], ["C", 0.0, 0.0, 0.1765], ["C", 0.1667, 0.3333, 0.1765], ["C", 0.3333, 0.6667, 0.1765], ["C", 0.3333, 0.1667, 0.1765], ["C", 0.5, 0.5, 0.1765], ["C", 0.6667, 0.8333, 0.1765], ["C", 0.5, 1.0, 0.1765], ["C", 0.6667, 0.3333, 0.1765], ["C", 0.8333, 0.6667, 0.1765], ["C", 0.8333, 0.1667, 0.1765], ["Si", 1.0, 0.5, 0.2174], ["Si", 0.1667, 0.8333, 0.2174], ["Si", 0.0, 0.0, 0.2174], ["Si", 0.1667, 0.3333, 0.2174], ["Si", 0.3333, 0.6667, 0.2174], ["Si", 0.3333, 0.1667, 0.2174], ["Si", 0.5, 0.5, 0.2174], ["Si", 0.6667, 0.8333, 0.2174], ["Si", 0.5, 1.0, 0.2174], ["Si", 0.6667, 0.3333, 0.2174], ["Si", 0.8333, 0.6667, 0.2174], ["Si", 0.8333, 0.1667, 0.2174], ["C", 0.1667, 0.6667, 0.231], ["C", 0.3333, 0.0, 0.231], ["C", 0.1667, 0.1667, 0.231], ["C", 0.3333, 0.5, 0.231], ["C", 0.5, 0.8333, 0.231], ["C", 0.5, 0.3333, 0.231], ["C", 0.6667, 0.6667, 0.231], ["C", 0.8333, 0.0, 0.231], ["C", 0.6667, 0.1667, 0.231], ["C", 0.8333, 0.5, 0.231], ["C", 0.0, 0.8333, 0.231], ["C", 0.0, 0.3333, 0.231], ["H", 0.1667, 0.6667, 0.2541], ["H", 0.3333, 0.0, 0.2541], ["H", 0.1667, 0.1667, 0.2541], ["H", 0.3333, 0.5, 0.2541], ["H", 0.5, 0.8333, 0.2541], ["H", 0.5, 0.3333, 0.2541], ["H", 0.6667, 0.6667, 0.2541], ["H", 0.8333, 0.0, 0.2541], ["H", 0.6667, 0.1667, 0.2541], ["H", 0.8333, 0.5, 0.2541], ["H", 0.0, 0.8333, 0.2541], ["H", 0.0, 0.3333, 0.2541], ["Y", 0.998, 0.8316, 0.9366], ["Y", 0.0607, 0.9327, 0.7959], ["O", 0.6334, 0.3086, 0.6254], ["O", 0.9309, 0.9837, 0.7157], ["Y", 0.2516, 0.2805, 0.9317], ["O", 0.5242, 0.5016, 0.6269], ["O", 0.5459, 0.0903, 0.8581], ["O", 0.0412, 0.1456, 0.7854], ["Y", 0.835, 0.3766, 0.938], ["Y", 0.5981, 0.0782, 0.6801], ["Y", 0.7807, 0.2288, 0.8569], ["O", 0.8709, 0.7539, 0.7574], ["Y", 0.3889, 0.5807, 0.7545], ["B", 0.5303, 0.3437, 0.9009], ["Y", 0.4521, 0.2707, 0.7109], ["O", 0.9981, 0.9942, 0.9654], ["O", 0.4535, 0.6419, 0.7089], ["O", 0.3524, 0.3699, 0.7403], ["Y", 0.2152, 0.039, 0.6561], ["O", 0.5302, 0.473, 0.9002], ["O", 0.6251, 0.0218, 0.7788], ["O", 0.6796, 0.8469, 0.9642], ["O", 0.7569, 0.0578, 0.8955], ["O", 0.7008, 0.4448, 0.7436], ["Y", 0.1824, 0.6939, 0.6584], ["O", 0.3945, 0.2154, 0.8999], ["O", 0.1994, 0.4291, 0.8999], ["O", 0.8084, 0.332, 0.8142], ["O", 0.2343, 0.5466, 0.8368], ["O", 0.5066, 0.9913, 0.9655], ["O", 0.6453, 0.3096, 0.9649], ["O", 0.0973, 0.7437, 0.9052], ["Y", 0.5342, 0.9056, 0.884], ["O", 0.153, 0.3307, 0.6292], ["O", 0.0183, 0.7056, 0.8055], ["O", 0.439, 0.8241, 0.6831], ["O", 0.822, 0.1404, 0.6279], ["O", 0.4796, 0.479, 0.9634], ["O", 0.152, 0.3258, 0.965], ["Y", 0.8381, 0.5069, 0.7847], ["O", 0.1043, 0.0473, 0.8399], ["Y", 0.6302, 0.8717, 0.8106], ["B", 0.8833, 0.0802, 0.7112], ["Y", 0.3536, 0.1183, 0.8498], ["O", 0.7717, 0.3191, 0.6786], ["O", 0.0841, 0.4995, 0.6874], ["O", 0.8187, 0.0798, 0.6852], ["Y", 0.7336, 0.5028, 0.656], ["O", 0.5023, 0.045, 0.6274], ["O", 0.3322, 0.6625, 0.629], ["Y", 0.2317, 0.6649, 0.9352], ["Y", 0.4696, 0.1225, 0.9386], ["O", 0.0251, 0.2644, 0.865], ["O", 0.5158, 0.1056, 0.7223], ["Y", 0.8487, 0.0325, 0.9384], ["O", 0.447, 0.6943, 0.908], ["O", 0.3013, 0.9735, 0.8074], ["O", 0.1791, 0.8615, 0.6841], ["Y", 0.8534, 0.2004, 0.7811], ["Y", 0.8919, 0.4388, 0.7164], ["B", 0.496, 0.1795, 0.6351], ["Y", 0.2125, 0.7581, 0.8257], ["O", 0.3593, 0.3342, 0.8445], ["O", 0.2147, 0.133, 0.6992], ["O", 0.815, 0.829, 0.9103], ["O", 0.0209, 0.5181, 0.9633], ["O", 0.1852, 0.997, 0.7541], ["O", 0.839, 0.6866, 0.6271], ["Y", 0.4052, 0.5416, 0.8706], ["O", 0.8049, 0.8207, 0.801], ["O", 0.2416, 0.8801, 0.8652], ["O", 0.1694, 0.8225, 0.9635], ["O", 0.9191, 0.1891, 0.7311], ["O", 0.3751, 0.7795, 0.735], ["O", 0.3675, 0.1778, 0.6227], ["Y", 0.152, 0.2704, 0.826], ["O", 0.9548, 0.3852, 0.8977], ["O", 0.0581, 0.0969, 0.9112], ["O", 0.0279, 0.0083, 0.6276], ["B", 0.7674, 0.759, 0.7743], ["O", 0.5307, 0.7613, 0.8506], ["Y", 0.977, 0.325, 0.6553], ["O", 0.3626, 0.7064, 0.7971], ["B", 0.2894, 0.5673, 0.8093], ["O", 0.6248, 0.7005, 0.7649], ["O", 0.8876, 0.6335, 0.7003], ["O", 0.2643, 0.4521, 0.7928], ["B", 0.2257, 0.8446, 0.8937], ["O", 0.6384, 0.817, 0.6263], ["Y", 0.495, 0.6334, 0.6586], ["Y", 0.8264, 0.9274, 0.6512], ["O", 0.7125, 0.7472, 0.6783], ["O", 0.3235, 0.1624, 0.9636], ["Y", 0.6917, 0.628, 0.7191], ["O", 0.4685, 0.1726, 0.6658], ["O", 0.8049, 0.0619, 0.8322], ["O", 0.5616, 0.4654, 0.6864], ["O", 0.6479, 0.3271, 0.9063], ["B", 0.0618, 0.3607, 0.8881], ["Y", 0.0497, 0.8622, 0.7175], ["Y", 0.6071, 0.6602, 0.9351], ["O", 0.3584, 0.6656, 0.9672], ["B", 0.4226, 0.7544, 0.7088], ["O", 0.3489, 0.902, 0.911], ["Y", 0.4186, 0.978, 0.7599], ["Y", 0.9248, 0.0084, 0.8728], ["O", 0.9501, 0.4244, 0.7621], ["Y", 0.1381, 0.1836, 0.7408], ["O", 0.8325, 0.1951, 0.9641], ["O", 0.1806, 0.8482, 0.6263], ["O", 0.9935, 0.5066, 0.6289], ["O", 0.8225, 0.6602, 0.9618]]}, "definitions": "The barrier for holes is the channel's valence edge less the insulator's, and that for electrons is the insulator's conduction edge less the channel's. By our own rule, the glass's valence edge passes over one filled level for every 20 anions, which in oxides usually puts it 0.2 to 0.7 eV under the highest, and with nitrogen can put it further. Its conduction edge passes over up to as many empty levels that are spread over fewer than ten atoms.", "run_times": ["r²SCAN and HSE06 on the channel's crystal (8 atoms): 8 s on 16 vCPUs (Intel Xeon).", "melt, quench and vibrations of the glass with PET-MAD, 6 runs (100 atoms): 907 to 968 s each on 4 vCPUs (Intel Xeon).", "r²SCAN relaxation of the glass in the DFT code, 6 runs (100 atoms): 92 to 464 s each on 16 vCPUs (AMD EPYC, Intel Xeon).", "levels of the glass in the DFT code, once with HSE06 and twice with dielectric-dependent PBE0, 6 runs (100 atoms): 196 to 310 s each on 16 vCPUs (AMD EPYC, Intel Xeon).", "melt and quench of the insulator on the channel with PET-MAD, 10 runs (280 atoms): 703 to 1,833 s each on 16 vCPUs (AMD EPYC).", "r²SCAN relaxation of the stack in the DFT code, 10 runs (376 atoms): 178 to 495 s each on 16 vCPUs (AMD EPYC, Intel Xeon)."]}